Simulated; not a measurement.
{"formula": "MgCdTe2", "space_group": "Cm", "property": "point defect", "of": {"defect": "Co on Mg's site", "site": ["Mg", "2a", 0.2507, 0, 0.7508]}, "method": {"name": "HSE06 supercell at one k-point, with the atoms held where r²SCAN+rVV10 left them after a search in PBEsol, and corrected for its size", "program": "VASP 6.6.1, with our DFT code for the band gap and the permittivities, and pydefect 0.10.1 for the correction", "known_error": "Twelve levels of V to Ni in five semiconductors, none an oxide or halide, lay 0.2 eV too near the valence band on average and up to 0.75."}, "notes": ["Charges from +3 to −3 were calculated, in a supercell of 48 atoms whose images lie 12.1 Å apart. There, at one mean-value k-point, away from Γ, VASP relaxed 37 defect structures with PBEsol, and then, with r²SCAN+rVV10, the best at each charge that the defect held. A relaxation stops, often at its first step in the second functional, once it is predicted to gain under 4 meV more in the first or 8 meV in the second, and that gain is counted. One that runs out of steps may have up to 50 meV left. The size correction (after Kumagai and Oba) uses a static permittivity of 8.6 to 8.7 by axis. Of two sites it is on the one that is lowest at a charge of +1, by 0.01 eV in PBEsol. Its other charges were started only there, and on another site its levels may differ.", "Where Co has a partly filled d or f shell, its levels are less sure, since its structures and spins come from semilocal functionals, and a hybrid too can misplace such a shell.", "Only the nearest neighbours are listed, so longer bonds may be left out.", "The remaining notes are on the crystal's structure and ground state.", "The gap in r²SCAN+rVV10 is typically 20 to 30% too narrow, by our tests.", "With spin–orbit coupling a gap in r²SCAN+rVV10 is usually too narrow, so it needn't be nearer the real one than the gap without."], "structure": {"cell": {"a": 15.197, "b": 4.586, "c": 7.92, "beta": 100.07}, "sites": [["Mg", "2a", 0, 0, 0], ["Mg", "2a", 0.2507, 0, 0.7508], ["Cd", "2a", 0.5011, 0, 0.5003], ["Cd", "2a", 0.7504, 0, 0.2471], ["Te", "2a", 0.065, 0, 0.6922], ["Te", "2a", 0.3123, 0, 0.4398], ["Te", "2a", 0.5613, 0, 0.1826], ["Te", "2a", 0.814, 0, 0.9322]], "relaxed_in": "r²SCAN+rVV10", "starting_structure": "a calculated one from the Alexandria database"}, "values": {"host_band_gap_eV": 2.39, "stable_charges": [0, -1], "transition_levels": [{"charges": "0/-1", "above_valence_band_eV": 1.99, "below_conduction_band_eV": 0.4}]}, "ground_state": {"method": "r²SCAN+rVV10", "program": "our DFT code", "energy_above_hull_meV_per_atom": 2, "magnetic_order": "none"}, "notes_on_the_results": {"notes": ["VASP then ran HSE06 on two of the defect's structures and on the perfect cell, with the atoms held. Those are the states that were stable in r²SCAN or might become so, with any other spin that lay lowest in PBEsol but that neither of the two could hold, and the hybrid hasn't tested any other charge. The valence-band top is the perfect cell's highest level, moved by r²SCAN's step from its k-point to the true top, and the gap of 2.4 eV is HSE06's by our DFT code. These values leave out spin–orbit coupling, which narrows the ground state's gap by 0.25 eV.", "As the Fermi level rises through the gap, the defect's charge goes from 0 to −1. (0/−1) lies 1.99 eV above the valence-band top and 0.40 eV below the conduction-band bottom. No positive state was found to be stable in the gap.", "Counting from the valence-band top, the study from r²SCAN+rVV10's energies, in the same gap, has (0/−1) at 1.82 eV.", "At a charge of 0, with three unpaired electrons and 94% of the atoms' spin on one Co, it has 4 Te at 2.62 Å, where Mg had 4 Te at 2.78 Å. At a charge of −1, with two unpaired electrons and 98% of the atoms' spin on one Co, it has 4 Te at 2.60 Å, where Mg had 4 Te at 2.78 Å."]}, "run_times": {"this_property": ["Our DFT code, r²SCAN single point, 2 runs (8 atoms): 9 s (36 k-points) and 25 s (128 k-points) on 4 vCPUs.", "Our DFT code, r²SCAN single point with band energies (8 atoms, 36 k-points, bands at 100 k-points): 13 s on 16 vCPUs (AMD EPYC).", "Our DFT code, r²SCAN single point with band energies, 4 runs (8 atoms): from 8 s (36 k-points, bands at 10 k-points) to 24 s (80 k-points, bands at 4 k-points) on 4 vCPUs (AMD EPYC), summing to 51 s.", "Our DFT code, HSE06 single point with band energies (8 atoms, 36 k-points, bands at 1 k-point): 64 s on 16 vCPUs (AMD EPYC).", "Our DFT code, r²SCAN DFPT Γ-point phonons, permittivity and Born charges with their ground state (8 atoms, 72 k-points, further k-points of its own for the field's response): 1.8 min on 16 vCPUs (AMD EPYC).", "pydefect, finite-size charge corrections, 44 runs: 2 to 3 s each on 4 vCPUs (AMD EPYC), summing to 1.8 min.", "Its runs, timed or not, include those on the perfect crystal, and the semilocal search for the defect's structures."]}}